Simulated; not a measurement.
{"film": "amorphous In–Ga–Zn oxide (In:Ga:Zn = 10:1:1)", "defect": "one H in an oxygen vacancy", "method": "Plane-wave PAW DFT in VASP 6.6.1, with the potentials In_d, Ga_d_GW, Zn, O and H, at 450 eV, in a periodic amorphous cell of about 72 metal atoms, made self-consistent at the one k-point (¼, ¼, ¼). Each run begins with a rough one in PBEsol, which in a charged cell gives a BRMIX warning, as it starts from neutral atoms. Every run is a single point at a structure that r²SCAN relaxed in our DFT code, in a cell that a learned potential had quenched. A defect's structure is a minimum from a search about one site. It needn't be the lowest there, nor its charge the stable one. The cell has one defect for about 100 O, and a uniform background cancels any charge. Its O are matched to the perfect film's by the least movement, which also names any vacant site, and a distance from the defect is from the nearest of that site and its H. r²SCAN and LAK are meta-GGAs, and HSE06 is a screened hybrid. A shift is a core electron's binding energy, as XPS sees it, less its element's mean in the perfect cell. An initial-state shift has no hole, and is that of the depth of r²SCAN's 1s level, for the metals too. A shift with the hole comes from the cost in total energy of taking an electron from one atom's O 1s, In 3d, Ga 2p or Zn 2p shell and out of the cell, while the valence electrons relax, without spin, and the atoms and the other core electrons are held. That cost less the 1s level's depth is set against its mean over eight O, or two atoms of that metal, drawn at random from the perfect cell, and the difference is added to the initial-state shift. A defect's cell is aligned with the perfect one on the levels of the half of the atoms that lie furthest from the defect. The atoms described are any hydroxyl's O, the nearest metal to any H on metal and, where electrons are trapped, the nearby metal or pair of metals whose spheres gain most s electrons in r²SCAN. Beside an H, those must also match the metals that hold the electrons in our DFT code. If that leaves no O or no metal, the most changed one is added, which is that within 4 Å whose 1s level the defect moves most, up or down. In, Ga and Zn count as bonded to O within 2.65, 2.35 and 2.5 Å, and to H within 2.45, 2.2 and 2.25, and H to O within 1.3.", "film's_making": "The film is modelled by 7 cubic, periodic and stoichiometric cells of 177 atoms, with no surface and no hydrogen of their own. A learned potential cooled each from a melt, at 30 K/ps from 1,900 to 700 K, at no pressure. Most compositions were cooled more slowly, but those like this one then tend to crystallise. 1 more of this film's cells was dropped for beginning to crystallise. r²SCAN relaxed the cells to zero pressure, though a cube keeps a shear stress of about 1 GPa, and aged them: it put a vacancy (neutral, and +2) or a proton at each O, or a hydride beside each metal atom, relaxed, undid that and relaxed again, and kept any form that was over 0.04 eV lower with no O–O or metal–metal bond. A wider search can still find lower ones. A sputtered or ALD film isn't made so, and its structure may differ.", "known_errors": "An initial-state shift can have the wrong sign beside a defect: in our first 450 or so defects, r²SCAN's hole added 0.4 to 1.0 eV at a hydroxyl, and took 0.3 to 1.0 eV from a metal with trapped electrons, 0.2 ± 0.1 from a hydride's metal and 0.1 ± 0.2 from an O beside a vacancy. Beside a charged defect that was alone, with no free carriers, the shifts would be roughly 0.2 eV higher for each positive charge and lower for each negative one, which can be 100% of them, and that isn't added. The few drawn atoms leave the zero of the shifts with a hole unsure by about 0.04 eV, or 8% of a shift of 0.5 eV. In five defects' cells, a cutoff of 600 eV or four k-points moved r²SCAN's shifts by at most 0.01 eV, or 2% of their mean size. Between gases, such shifts were within about 5% of those of PySCF with all electrons, though each metal had only two or three gases. No larger cell was tried, and no second code has repeated a film.", "lab_check": "Against hydroxyls' measured O 1s shifts in eight crystalline hydroxides and oxyhydroxides, r²SCAN's were 14% (0.16 eV) off on average, mostly too small, which passes our bar of 25%. LAK's and HSE06's were 12% off. In amorphous InGaZnO₄, ZnGa₂O₄ and ZnAl₂O₄, seven separations of O 1s from a metal's line, less the same in that metal's own oxide, were 92% (0.23 eV) off in r²SCAN, which misses that bar, though the sources themselves scatter by 0.1 to 0.3 eV. The shifts of metal–metal bonds in GaSe and InSe had the right sign and were 33% too small, but are too few for a test. No shift at a vacancy or a hydride was checked.", "series": "XPS shifts: single H atoms in oxygen vacancies in amorphous In–Ga–Zn oxide (In:Ga:Zn = 10:1:1)", "cell": {"name": "cell 3, site 85", "atoms_with_no_defect": "In60 Ga6 Zn6 O105", "side_Å": 13.24, "film's_density_g/cm³": 6.57}, "charge": "−1", "hydrogen_is": "H on metal", "metals_about_the_vacant_site_in_the_perfect_film": "In4", "atoms_within_4_Å_of_the_defect_or_described_below,_by_their_numbers_in_this_cell,_xyz_in_Å": "the vacant site: 1.11 0.74 -2.82; H 176: 0.00 0.00 0.00; In 21: 2.82 1.03 -2.97; In 28: -0.34 -1.03 1.43; O 146: -0.62 0.57 -2.11; In 41: 0.39 -1.01 -3.07; In 31: 0.60 1.80 -0.93; O 165: 2.28 2.90 -1.80; O 94: -0.46 0.83 2.49; O 128: 2.23 1.40 0.50; O 79: 1.67 -1.66 1.46; In 18: -2.45 -0.68 -1.19; O 105: -1.81 -2.15 0.35; O 153: -0.75 -0.07 -4.92; O 161: -0.16 2.85 0.70; O 88: -2.96 0.64 0.32; In 49: -1.69 1.64 -3.63; O 119: -0.50 3.28 -2.29; O 123: 1.04 2.59 -5.43; O 96: 1.00 -2.61 -1.66; In 12: -2.08 2.08 1.52; O 78: 4.02 -0.61 -3.65; In 32: 1.30 1.98 2.35; O 126: 1.25 -2.36 -4.45; O 158: 3.92 2.27 -4.28; O 132: -1.52 -2.00 -2.59; In 26: 2.93 -1.34 -5.22; In 50: 3.46 -0.25 1.26; In 13: 0.36 0.84 -6.48; In 2: 1.27 4.52 -2.64; O 120: 4.68 1.38 -1.75; In 3: -1.02 -3.52 -1.16; O 149: 2.39 0.27 -6.42; In 39: 2.25 -3.19 -0.03; O 168: -1.51 -1.80 3.14", "about_this_form": ["In r²SCAN this form's highest filled level lies over the conduction edge or within 0.3 eV of it, so in a larger cell the band may take its electrons.", "Its H is bonded as at charge +1, and metals nearby trap the two further electrons. Except in Ga-rich films with no In, such forms nearly always lie over their site's form at +1 in HSE06, even with the Fermi level at the conduction edge."], "atoms": [{"line": "O 1s of atom 119", "is": "the most changed O within 4 Å", "neighbours_(and_how_many_O_each_metal_has)": "In at 2.07 Å (5 O), In at 2.19 Å (5 O), In at 2.29 Å (5 O), In at 2.43 Å (6 O)", "from_the_defect_Å": 3.05, "in_the_perfect_film": "In at 2.10 Å (5 O), In at 2.25 Å (6 O), In at 2.27 Å (5 O), In at 2.30 Å (5 O)", "moved_from_there_Å": 0.19, "initial-state_shift_in_r²SCAN_eV": 0.31, "of_which_the_change_from_the_perfect_film_eV": -0.42, "shift_with_the_hole_eV": {"r²SCAN": 0.13, "LAK": 0.13, "HSE06": 0.13}}, {"line": "In 3d of atom 28", "is": "the nearest metal to an H on metal", "neighbours": "O at 2.10, 2.14, 2.14 and 2.21 Å; H at 1.80 Å; nearest metal In at 3.32 Å", "from_the_defect_Å": 1.8, "in_the_perfect_film": "O at 2.07, 2.10, 2.11, 2.17 and 2.36 Å; nearest metal In at 3.17 Å", "moved_from_there_Å": 0.13, "initial-state_shift_in_r²SCAN_eV": 0.33, "of_which_the_change_from_the_perfect_film_eV": -0.03, "shift_with_the_hole_eV": {"r²SCAN": 0.16, "LAK": 0.15, "HSE06": 0.17}}, {"line": "In 3d of atom 21", "is": "a metal with a share of the trapped electrons", "neighbours": "O at 2.11, 2.14, 2.26 and 2.27 Å; nearest metal In at 3.11 Å", "from_the_defect_Å": 1.75, "in_the_perfect_film": "O at 2.05, 2.06, 2.07, 2.16 and 2.17 Å; nearest metal In at 3.18 Å", "moved_from_there_Å": 0.37, "s_electrons_gained_in_r²SCAN": 0.15, "initial-state_shift_in_r²SCAN_eV": 0.04, "of_which_the_change_from_the_perfect_film_eV": 0.22, "shift_with_the_hole_eV": {"r²SCAN": -0.64, "LAK": -0.68, "HSE06": -0.71}}], "other_atoms_within_4_Å": {"columns": "the atom (and its neighbours), its distance from the defect in Å, its initial-state shift in r²SCAN, and the change in that from the perfect film, in eV", "rows": ["O 146 (In4) 1.88 0.08 0.35", "In 41 (5 O, was 6 O) 1.91 0.19 0.20", "In 31 (5 O and 1 H, was 6 O) 2.12 0.27 0.41", "O 165 (In4) 2.66 0.26 -0.03", "O 94 (In4) 2.66 0.34 -0.18", "O 128 (In4) 2.68 0.07 -0.02", "O 79 (In3Zn) 2.77 0.39 -0.10", "In 18 (6 O) 2.80 -0.14 0.23", "O 105 (In4) 2.84 0.32 -0.10", "O 153 (In3Ga) 2.92 0.24 -0.07", "O 161 (In4) 2.94 0.24 0.08", "O 88 (In3) 3.04 -0.61 -0.07", "In 49 (6 O, was 5 O) 3.04 0.19 -0.12", "O 123 (In2Ga) 3.20 -0.14 -0.01", "O 96 (In4) 3.25 -0.05 0.00", "In 12 (6 O) 3.31 -0.26 -0.16", "O 78 (In3) 3.32 -0.14 -0.14", "In 32 (5 O) 3.34 0.48 -0.01", "O 126 (In3Zn) 3.51 0.26 0.09", "O 158 (In3) 3.52 -0.29 -0.28", "O 132 (In4) 3.61 0.02 -0.11", "In 26 (4 O) 3.67 0.15 0.10", "In 50 (6 O) 3.69 0.21 0.03", "In 13 (5 O) 3.73 -0.08 -0.01", "In 2 (5 O) 3.79 0.39 -0.19", "O 120 (In3Ga) 3.79 0.02 -0.15", "In 3 (6 O) 3.84 -0.05 -0.05", "O 149 (In3Zn) 3.85 0.17 0.00", "In 39 (6 O) 3.91 0.04 0.01", "O 168 (In4) 3.93 0.64 0.17"]}, "initial-state_shifts_in_r²SCAN_of_the_cell's_104_O": {"mean_change_from_the_perfect_film_of_the_19_within_4_Å_eV": -0.05, "greatest_eV": {"here": 1.21, "at_the_same_sites_in_the_perfect_film": 1.23}, "number_over_+0.8_eV": {"here": 1, "at_the_same_sites_in_the_perfect_film": 1}}, "rough_addition_to_the_shifts_beside_the_defect_if_it_were_alone,_with_no_background_or_free_carriers,_as_a_point_charge_in_the_film's_calculated_static_permittivity_eV": -0.17, "mean_seconds_for_one_hole_on_16_vCPUs,_with_the_last_two_starting_from_r²SCAN's_orbitals": {"the start in PBEsol": 287, "r²SCAN": 459, "LAK": 601, "HSE06": 2625}, "run_times": ["r²SCAN ground state, with core levels and field gradients, in VASP, 2 runs (177 atoms): 698 to 727 s each on 16 vCPUs (AMD EPYC, Intel Xeon).", "single points with a core hole in r²SCAN, then LAK, then HSE06, in VASP, 3 runs (177 atoms): 2,784 to 4,977 s each on 16 vCPUs (Intel Xeon).", "LAK ground state, with core levels and field gradients, in VASP (177 atoms): 923 s on 16 vCPUs (Intel Xeon).", "HSE06 ground state, with core levels and field gradients, in VASP (177 atoms): 3,530 s on 16 vCPUs (AMD EPYC)."]}